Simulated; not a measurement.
{"material": "amorphous Zr₀.₆Ga₀.₄O₁.₈ on Si", "family": "amorphous insulators on silicon, germanium and other cubic channels", "design": {"channel": "Si", "host": "Zr", "guest": "Ga", "share": 0.4, "nitrogen": 0}, "what": "one periodic stack of amorphous Zr₀.₆Ga₀.₄O₁.₈ and Si(001), with two interfaces", "formula": "Ga16Zr24O88Si88", "method": "A stack is periodic, with two abrupt interfaces on Si(001), and has no native oxide, interlayer, hydrogen or fixed charge. The insulator has just enough extra anions to take the electrons of the faces' cut bonds. The insulator was melted and quenched between the faces by the learned potential PET-MAD, with every mass set to 25 u, under restraints that keep the channel whole, its back bonds free of anions, the anions apart and the film unpolarised. Then r²SCAN relaxed it for up to about eight steps at one k-point, with the channel's inner planes held, and lined up the two sides by the potentials at their atoms. The insulator's edges are medians over 6 cells of the glass alone, which PET-MAD quenched and r²SCAN relaxed. They are from PBE0 with 1/ε∞ of exact exchange, in one snapshot of PET-MAD's zero-point and 300 K vibrations. The channel's edges are HSE06's at r²SCAN's lattice, with the valence edge raised as spin–orbit coupling raises r²SCAN's. The code is our DFT code, but for the channel's lattice and spin–orbit shift and the glass's ε∞, which are VASP's.", "check_against_measurements": {"summary": "This method failed its check, against internal photoemission from one group on 12 channels and photoemission from seven groups on silicon. Between channels, a change in the insulator's conduction edge over the channel's valence edge was 0.68 eV off (root mean square), where 0.5 was allowed and predicting no change gives 0.70. A change of insulator was 0.69 eV off for electrons, against 0.64, and 0.87 for holes, against 0.92. Without silica, both were about twice as far off as predicting no change. Against internal photoemission, the conduction edges of insulators other than silica lay 0.5 eV too low on silicon, on average, and 0.5 eV too high on germanium. Barriers for holes were 0.7 eV too high on average, and Al₂O₃'s and HfO₂'s on silicon 0.9 to 2.3 eV too high. Nine of the alloy channels weren't compared, SiGe among them. The channel's gap, which the barrier for electrons subtracts, is unchecked, as are the density, the permittivity and the bonds.", "properties": {}}, "caveats": ["The potential feels no long-range field, and it sets where the ions near the interface end up, and so the interface's dipole. Melting eight pairs again in r²SCAN moved their mean barriers by up to 0.7 eV, and the standard errors leave that out.", "A stack has a gap if r²SCAN gives it over 0.3 eV at its one k-point. The others are averaged in, and the mean is unsound if they are the majority.", "By our own rule, a cell is partly crystallised if its cations' strongest Bragg peak is over half a perfect crystal's. Glassy ones have 0.15 to 0.4 of it, and some lie between.", "The hybrid's gaps of these glasses can miss those of real films by about 2 eV either way. Silica's is 9.9 eV against a measured 8.9 (Afanas'ev and Stesmans, 2000)."], "why_null": "On silicon, melts by this potential put the conduction edges of Al₂O₃, AlN and ZrO₂ 0.9 to 1.7 eV below those from internal photoemission, so such melts' barriers are left null where the cations are mostly Al or mostly Zr.", "against_photoemission": "This very pair wasn't compared. In the check's ZrO₂ on Si, the insulator's conduction edge over the channel's valence edge is 0.57 eV below the median of 3 series of measurements (whose values span 1.0 eV), and the barrier for holes is 0.30 eV above the median of 3 series of measurements (whose values span 0.6 eV). This design may miss by another amount.", "this_stack": {"electron_barrier_ev": null, "hole_barrier_ev": null, "r2scan_gap_at_one_k_point_ev": 1.227}, "mean_of_all_stacks": {"electron_barrier_ev": null, "hole_barrier_ev": null, "percent_with_a_gap": 100.0}, "partly_crystallised": false, "strongest_bragg_peak_of_the_cations": 0.312, "mean_atom_of_the_channel_faces": {"bonds_to_insulator_anions": 2.062, "bonds_to_insulator_cations": 0.0, "bonds_along_the_face": 0.0, "share_with_under_four_bonds": 0.0}, "largest_force_left_ev_angstrom": 0.035, "quench_ps": 14.4, "structure_from_learned_potential": {"lattice_angstrom": [[10.88, 0.0, 0.0], [0.0, 10.88, 0.0], [0.0, 0.0, 29.792]], "sites_fractional": [["Si", 0.0199, 0.0333, 0.454], ["Si", 0.236, 0.2304, 0.4574], ["Si", 0.9698, 0.4796, 0.4636], ["Si", 0.2662, 0.7824, 0.4544], ["Si", 0.474, 0.9813, 0.4505], ["Si", 0.7659, 0.2639, 0.4605], ["Si", 0.5231, 0.521, 0.4555], ["Si", 0.7264, 0.7302, 0.4562], ["Si", 0.1232, 0.3809, 0.4165], ["Si", 0.3685, 0.1249, 0.4077], ["Si", 0.1236, 0.8839, 0.4094], ["Si", 0.373, 0.6282, 0.4131], ["Si", 0.6267, 0.3738, 0.4123], ["Si", 0.8725, 0.1315, 0.4103], ["Si", 0.6226, 0.8724, 0.4098], ["Si", 0.874, 0.6221, 0.4136], ["Si", 0.003, 0.2557, 0.3663], ["Si", 0.2471, 0.0014, 0.3624], ["Si", 0.9986, 0.749, 0.3671], ["Si", 0.2485, 0.5006, 0.3678], ["Si", 0.5009, 0.2508, 0.3659], ["Si", 0.7498, 0.0001, 0.3659], ["Si", 0.4977, 0.7478, 0.3647], ["Si", 0.7518, 0.4986, 0.3657], ["Si", 0.125, 0.125, 0.3195], ["Si", 0.375, 0.375, 0.3195], ["Si", 0.125, 0.625, 0.3195], ["Si", 0.375, 0.875, 0.3195], ["Si", 0.625, 0.125, 0.3195], ["Si", 0.875, 0.375, 0.3195], ["Si", 0.625, 0.625, 0.3195], ["Si", 0.875, 0.875, 0.3195], ["Si", 0.0, 0.0, 0.2739], ["Si", 0.25, 0.25, 0.2739], ["Si", 0.0, 0.5, 0.2739], ["Si", 0.25, 0.75, 0.2739], ["Si", 0.5, 0.0, 0.2739], ["Si", 0.75, 0.25, 0.2739], ["Si", 0.5, 0.5, 0.2739], ["Si", 0.75, 0.75, 0.2739], ["Si", 0.125, 0.375, 0.2282], ["Si", 0.375, 0.125, 0.2282], ["Si", 0.125, 0.875, 0.2282], ["Si", 0.375, 0.625, 0.2282], ["Si", 0.625, 0.375, 0.2282], ["Si", 0.875, 0.125, 0.2282], ["Si", 0.625, 0.875, 0.2282], ["Si", 0.875, 0.625, 0.2282], ["Si", 0.0, 0.25, 0.1826], ["Si", 0.25, 0.0, 0.1826], ["Si", 0.0, 0.75, 0.1826], ["Si", 0.25, 0.5, 0.1826], ["Si", 0.5, 0.25, 0.1826], ["Si", 0.75, 0.0, 0.1826], ["Si", 0.5, 0.75, 0.1826], ["Si", 0.75, 0.5, 0.1826], ["Si", 0.125, 0.125, 0.1369], ["Si", 0.375, 0.375, 0.1369], ["Si", 0.125, 0.625, 0.1369], ["Si", 0.375, 0.875, 0.1369], ["Si", 0.625, 0.125, 0.1369], ["Si", 0.875, 0.375, 0.1369], ["Si", 0.625, 0.625, 0.1369], ["Si", 0.875, 0.875, 0.1369], ["Si", 0.0011, 0.9972, 0.0891], ["Si", 0.2531, 0.2476, 0.0903], ["Si", 0.0035, 0.4981, 0.091], ["Si", 0.2509, 0.7496, 0.0897], ["Si", 0.5002, 0.9974, 0.0916], ["Si", 0.7475, 0.2541, 0.0921], ["Si", 0.5001, 0.4981, 0.0896], ["Si", 0.7532, 0.7506, 0.0908], ["Si", 0.1348, 0.3781, 0.0454], ["Si", 0.3748, 0.117, 0.0444], ["Si", 0.1246, 0.8682, 0.0409], ["Si", 0.3816, 0.6286, 0.0437], ["Si", 0.6226, 0.3693, 0.0427], ["Si", 0.8743, 0.1329, 0.048], ["Si", 0.6243, 0.8732, 0.0458], ["Si", 0.8837, 0.6279, 0.0455], ["Si", 0.0079, 0.2504, 0.0028], ["Si", 0.2751, 0.9694, 0.998], ["Si", 0.0329, 0.7133, 0.9936], ["Si", 0.25, 0.5133, 0.9976], ["Si", 0.5193, 0.2142, 0.9978], ["Si", 0.7345, 0.0194, 0.0052], ["Si", 0.5042, 0.754, 0.9953], ["Si", 0.731, 0.5273, 0.0052], ["O", 0.2876, 0.7518, 0.581], ["O", 0.8179, 0.4036, 0.7829], ["O", 0.6259, 0.1102, 0.9815], ["O", 0.8176, 0.1496, 0.7127], ["O", 0.3235, 0.4662, 0.9532], ["O", 0.6549, 0.6326, 0.7959], ["Zr", 0.0585, 0.0001, 0.8261], ["O", 0.6034, 0.3836, 0.6657], ["O", 0.5237, 0.5568, 0.8759], ["Ga", 0.9661, 0.9418, 0.6186], ["Ga", 0.2276, 0.6087, 0.8646], ["O", 0.8049, 0.2455, 0.6138], ["Ga", 0.14, 0.1184, 0.9249], ["O", 0.9958, 0.8298, 0.5713], ["O", 0.6104, 0.8831, 0.6978], ["O", 0.871, 0.3665, 0.473], ["Zr", 0.8828, 0.1812, 0.564], ["O", 0.9452, 0.3146, 0.8603], ["O", 0.1269, 0.104, 0.7147], ["O", 0.5191, 0.7573, 0.9377], ["Ga", 0.4687, 0.3086, 0.7467], ["O", 0.6239, 0.6289, 0.988], ["O", 0.4558, 0.802, 0.8459], ["Ga", 0.0056, 0.7432, 0.7591], ["O", 0.0275, 0.0871, 0.5943], ["O", 0.5973, 0.1422, 0.6524], ["O", 0.5039, 0.8223, 0.6278], ["O", 0.0129, 0.059, 0.8902], ["O", 0.2852, 0.2381, 0.6032], ["Zr", 0.3858, 0.9185, 0.5882], ["O", 0.8075, 0.5389, 0.8723], ["O", 0.6665, 0.978, 0.8793], ["O", 0.3134, 0.6272, 0.6649], ["O", 0.4826, 0.446, 0.4983], ["O", 0.8146, 0.6015, 0.7344], ["Zr", 0.4663, 0.6064, 0.8098], ["O", 0.8324, 0.9592, 0.6575], ["O", 0.4298, 0.0066, 0.7948], ["O", 0.7871, 0.1606, 0.9114], ["O", 0.2796, 0.6697, 0.808], ["O", 0.3773, 0.8778, 0.4719], ["Zr", 0.4342, 0.3968, 0.903], ["O", 0.3101, 0.8704, 0.7172], ["Ga", 0.5855, 0.1395, 0.538], ["Ga", 0.3888, 0.3815, 0.5419], ["O", 0.1274, 0.1301, 0.4723], ["O", 0.5963, 0.6396, 0.6981], ["O", 0.2523, 0.7342, 0.9019], ["Ga", 0.297, 0.5836, 0.5972], ["O", 0.535, 0.0673, 0.4876], ["Zr", 0.1141, 0.3531, 0.8473], ["O", 0.4947, 0.4732, 0.7617], ["Ga", 0.7312, 0.2536, 0.6705], ["O", 0.0755, 0.5369, 0.8732], ["Zr", 0.3356, 0.1312, 0.8363], ["Zr", 0.9436, 0.6867, 0.8808], ["O", 0.2387, 0.9552, 0.8449], ["Ga", 0.8001, 0.5566, 0.8103], ["Zr", 0.9375, 0.0095, 0.717], ["Zr", 0.1816, 0.1601, 0.5614], ["O", 0.8136, 0.9489, 0.967], ["O", 0.5074, 0.2644, 0.566], ["Ga", 0.5619, 0.9345, 0.831], ["O", 0.4638, 0.2457, 0.9485], ["Ga", 0.2118, 0.9744, 0.6845], ["O", 0.1761, 0.7438, 0.4952], ["Zr", 0.6669, 0.4811, 0.721], ["O", 0.7724, 0.7614, 0.8996], ["Ga", 0.1553, 0.8192, 0.5481], ["Zr", 0.6002, 0.1601, 0.8943], ["Zr", 0.4556, 0.2969, 0.6345], ["Zr", 0.8261, 0.3471, 0.9112], ["Zr", 0.3151, 0.8515, 0.7878], ["O", 0.9398, 0.3244, 0.9629], ["O", 0.3432, 0.2546, 0.7811], ["O", 0.9878, 0.7435, 0.943], ["O", 0.2464, 0.9931, 0.9432], ["O", 0.3137, 0.0038, 0.6378], ["O", 0.6331, 0.2779, 0.7423], ["O", 0.7983, 0.9991, 0.5741], ["O", 0.0044, 0.533, 0.5124], ["O", 0.4155, 0.4588, 0.6034], ["O", 0.3846, 0.8668, 0.9845], ["O", 0.6735, 0.1747, 0.8286], ["Ga", 0.1615, 0.5532, 0.6739], ["O", 0.2171, 0.2334, 0.8888], ["O", 0.0602, 0.9121, 0.6698], ["O", 0.1268, 0.5451, 0.6124], ["O", 0.9507, 0.8601, 0.8554], ["O", 0.6804, 0.8959, 0.7915], ["O", 0.7808, 0.508, 0.9533], ["O", 0.4664, 0.7455, 0.7601], ["O", 0.9552, 0.0075, 0.5025], ["O", 0.6371, 0.3534, 0.9069], ["O", 0.0614, 0.627, 0.7174], ["O", 0.2331, 0.9768, 0.5493], ["Zr", 0.1934, 0.2639, 0.7391], ["O", 0.1521, 0.1668, 0.8089], ["Zr", 0.6491, 0.9713, 0.6384], ["O", 0.4598, 0.2592, 0.859], ["Zr", 0.4486, 0.7503, 0.6887], ["O", 0.7785, 0.7856, 0.5026], ["O", 0.3614, 0.2883, 0.6969], ["O", 0.8786, 0.8418, 0.7379], ["O", 0.5471, 0.0089, 0.5769], ["O", 0.2881, 0.2556, 0.509], ["Zr", 0.373, 0.8638, 0.9085], ["Ga", 0.8673, 0.8913, 0.5331], ["Ga", 0.0946, 0.4608, 0.5566], ["O", 0.3075, 0.4599, 0.8538], ["O", 0.0825, 0.3804, 0.7794], ["O", 0.9484, 0.646, 0.8063], ["O", 0.446, 0.0348, 0.8848], ["O", 0.8318, 0.3899, 0.6944], ["O", 0.1378, 0.6081, 0.9853], ["O", 0.6238, 0.6268, 0.4696], ["Zr", 0.9576, 0.4675, 0.7336], ["O", 0.7375, 0.2045, 0.5126], ["O", 0.1117, 0.8703, 0.7754], ["Zr", 0.6965, 0.7755, 0.7451], ["O", 0.1157, 0.3983, 0.6962], ["Zr", 0.7798, 0.2147, 0.7813], ["Zr", 0.6613, 0.6279, 0.9161], ["Zr", 0.8367, 0.9672, 0.9022], ["O", 0.1021, 0.1495, 0.9823], ["O", 0.0413, 0.2955, 0.554], ["O", 0.9234, 0.0767, 0.7844], ["O", 0.2562, 0.4938, 0.5423]]}, "structure_after_r2scan": {"lattice_angstrom": [[10.88, 0.0, 0.0], [0.0, 10.88, 0.0], [0.0, 0.0, 29.792]], "sites_fractional": [["Si", 0.0201, 0.0336, 0.4542], ["Si", 0.2359, 0.2292, 0.4568], ["Si", 0.9693, 0.4779, 0.4632], ["Si", 0.266, 0.7808, 0.454], ["Si", 0.4722, 0.9792, 0.4503], ["Si", 0.7665, 0.2637, 0.46], ["Si", 0.5227, 0.5213, 0.4558], ["Si", 0.7255, 0.7291, 0.4557], ["Si", 0.1233, 0.3805, 0.4169], ["Si", 0.3683, 0.124, 0.4077], ["Si", 0.1228, 0.8829, 0.4099], ["Si", 0.3726, 0.627, 0.4133], ["Si", 0.6251, 0.3731, 0.4129], ["Si", 0.8726, 0.1308, 0.4104], ["Si", 0.6229, 0.8727, 0.4102], ["Si", 0.8735, 0.6212, 0.4139], ["Si", 0.003, 0.2551, 0.3662], ["Si", 0.246, 0.0008, 0.3625], ["Si", 0.9981, 0.7484, 0.3669], ["Si", 0.2486, 0.5003, 0.3674], ["Si", 0.5006, 0.2503, 0.3657], ["Si", 0.7496, 0.9996, 0.3657], ["Si", 0.4977, 0.7477, 0.3649], ["Si", 0.7511, 0.4975, 0.3658], ["Si", 0.125, 0.125, 0.3195], ["Si", 0.375, 0.375, 0.3195], ["Si", 0.125, 0.625, 0.3195], ["Si", 0.375, 0.875, 0.3195], ["Si", 0.625, 0.125, 0.3195], ["Si", 0.875, 0.375, 0.3195], ["Si", 0.625, 0.625, 0.3195], ["Si", 0.875, 0.875, 0.3195], ["Si", 0.0, 0.0, 0.2739], ["Si", 0.25, 0.25, 0.2739], ["Si", 0.0, 0.5, 0.2739], ["Si", 0.25, 0.75, 0.2739], ["Si", 0.5, 0.0, 0.2739], ["Si", 0.75, 0.25, 0.2739], ["Si", 0.5, 0.5, 0.2739], ["Si", 0.75, 0.75, 0.2739], ["Si", 0.125, 0.375, 0.2282], ["Si", 0.375, 0.125, 0.2282], ["Si", 0.125, 0.875, 0.2282], ["Si", 0.375, 0.625, 0.2282], ["Si", 0.625, 0.375, 0.2282], ["Si", 0.875, 0.125, 0.2282], ["Si", 0.625, 0.875, 0.2282], ["Si", 0.875, 0.625, 0.2282], ["Si", 0.0, 0.25, 0.1826], ["Si", 0.25, 0.0, 0.1826], ["Si", 0.0, 0.75, 0.1826], ["Si", 0.25, 0.5, 0.1826], ["Si", 0.5, 0.25, 0.1826], ["Si", 0.75, 0.0, 0.1826], ["Si", 0.5, 0.75, 0.1826], ["Si", 0.75, 0.5, 0.1826], ["Si", 0.125, 0.125, 0.1369], ["Si", 0.375, 0.375, 0.1369], ["Si", 0.125, 0.625, 0.1369], ["Si", 0.375, 0.875, 0.1369], ["Si", 0.625, 0.125, 0.1369], ["Si", 0.875, 0.375, 0.1369], ["Si", 0.625, 0.625, 0.1369], ["Si", 0.875, 0.875, 0.1369], ["Si", 0.0014, 0.9963, 0.0897], ["Si", 0.2525, 0.2475, 0.0906], ["Si", 0.0038, 0.498, 0.0912], ["Si", 0.2507, 0.7493, 0.0899], ["Si", 0.5002, 0.9972, 0.0916], ["Si", 0.7477, 0.2534, 0.0924], ["Si", 0.5001, 0.498, 0.0899], ["Si", 0.7539, 0.75, 0.0909], ["Si", 0.1341, 0.3772, 0.0455], ["Si", 0.3737, 0.1171, 0.0444], ["Si", 0.123, 0.8673, 0.0408], ["Si", 0.3814, 0.6286, 0.0441], ["Si", 0.6222, 0.3683, 0.0428], ["Si", 0.8743, 0.131, 0.049], ["Si", 0.6249, 0.8726, 0.046], ["Si", 0.8837, 0.6273, 0.0451], ["Si", 0.0051, 0.2495, 0.0043], ["Si", 0.2755, 0.9677, 0.999], ["Si", 0.0329, 0.7115, 0.9936], ["Si", 0.2497, 0.5127, 0.9989], ["Si", 0.5199, 0.2123, 0.9986], ["Si", 0.7357, 0.0188, 0.0061], ["Si", 0.5048, 0.7534, 0.9963], ["Si", 0.7296, 0.5267, 0.0058], ["O", 0.2875, 0.7469, 0.5817], ["O", 0.8193, 0.3931, 0.7854], ["O", 0.6271, 0.1092, 0.9819], ["O", 0.8148, 0.1458, 0.7123], ["O", 0.3245, 0.4643, 0.9547], ["O", 0.6559, 0.6437, 0.8018], ["Zr", 0.0556, 0.9966, 0.826], ["O", 0.6052, 0.3789, 0.6626], ["O", 0.5184, 0.555, 0.8768], ["Ga", 0.9614, 0.9407, 0.6174], ["Ga", 0.228, 0.6067, 0.8661], ["O", 0.8043, 0.2393, 0.6127], ["Ga", 0.1363, 0.114, 0.9253], ["O", 0.9966, 0.8261, 0.5711], ["O", 0.607, 0.8804, 0.6978], ["O", 0.8709, 0.3652, 0.4745], ["Zr", 0.8836, 0.178, 0.5624], ["O", 0.9507, 0.3151, 0.8648], ["O", 0.1255, 0.0995, 0.715], ["O", 0.5191, 0.7571, 0.9387], ["Ga", 0.466, 0.3087, 0.7477], ["O", 0.622, 0.6284, 0.9886], ["O", 0.4572, 0.8022, 0.8462], ["Ga", 0.0018, 0.7393, 0.7593], ["O", 0.0281, 0.0849, 0.5941], ["O", 0.5963, 0.1378, 0.653], ["O", 0.5048, 0.8168, 0.6272], ["O", 0.0111, 0.0528, 0.8902], ["O", 0.2859, 0.2264, 0.6028], ["Zr", 0.3869, 0.9138, 0.5874], ["O", 0.805, 0.5377, 0.8722], ["O", 0.6636, 0.9749, 0.8802], ["O", 0.3081, 0.6261, 0.6658], ["O", 0.4846, 0.4516, 0.5005], ["O", 0.8042, 0.5921, 0.7376], ["Zr", 0.4712, 0.6089, 0.8109], ["O", 0.8299, 0.9553, 0.658], ["O", 0.4274, 0.0047, 0.795], ["O", 0.7855, 0.1585, 0.9107], ["O", 0.2839, 0.6668, 0.8097], ["O", 0.3764, 0.8757, 0.4723], ["Zr", 0.4321, 0.3939, 0.9042], ["O", 0.3064, 0.8669, 0.7184], ["Ga", 0.5843, 0.1377, 0.5375], ["Ga", 0.3889, 0.3787, 0.5411], ["O", 0.1282, 0.1291, 0.4739], ["O", 0.5908, 0.6367, 0.6981], ["O", 0.2555, 0.7327, 0.9029], ["Ga", 0.2945, 0.5793, 0.5979], ["O", 0.5287, 0.0645, 0.4887], ["Zr", 0.1158, 0.3507, 0.8479], ["O", 0.5007, 0.4726, 0.7631], ["Ga", 0.7319, 0.2488, 0.6692], ["O", 0.0745, 0.5388, 0.8733], ["Zr", 0.3331, 0.1293, 0.8365], ["Zr", 0.9415, 0.6827, 0.8807], ["O", 0.2356, 0.9527, 0.8445], ["Ga", 0.7963, 0.5508, 0.8098], ["Zr", 0.9343, 0.0049, 0.7165], ["Zr", 0.1804, 0.1556, 0.5595], ["O", 0.8162, 0.9497, 0.9676], ["O", 0.5074, 0.2629, 0.566], ["Ga", 0.5616, 0.9358, 0.831], ["O", 0.4637, 0.2419, 0.9489], ["Ga", 0.2094, 0.9699, 0.6843], ["O", 0.1783, 0.7398, 0.4955], ["Zr", 0.6613, 0.4758, 0.7172], ["O", 0.7721, 0.7607, 0.9017], ["Ga", 0.1554, 0.8141, 0.5481], ["Zr", 0.5975, 0.1579, 0.8954], ["Zr", 0.4522, 0.2907, 0.6337], ["Zr", 0.8231, 0.3451, 0.9127], ["Zr", 0.3141, 0.8489, 0.7886], ["O", 0.9304, 0.3243, 0.966], ["O", 0.3406, 0.2543, 0.7817], ["O", 0.9887, 0.7418, 0.9425], ["O", 0.245, 0.9907, 0.9442], ["O", 0.3183, 0.9927, 0.6392], ["O", 0.6291, 0.2761, 0.7414], ["O", 0.8029, 0.9927, 0.5751], ["O", 0.0039, 0.5325, 0.5122], ["O", 0.4109, 0.4531, 0.6051], ["O", 0.3859, 0.8668, 0.9848], ["O", 0.6655, 0.1683, 0.8283], ["Ga", 0.1561, 0.5504, 0.674], ["O", 0.2149, 0.2259, 0.8886], ["O", 0.0569, 0.9111, 0.669], ["O", 0.1236, 0.5402, 0.6127], ["O", 0.9476, 0.8555, 0.8546], ["O", 0.678, 0.9023, 0.79], ["O", 0.7758, 0.5074, 0.9533], ["O", 0.4674, 0.7456, 0.7601], ["O", 0.9544, 0.0083, 0.5031], ["O", 0.634, 0.3507, 0.9064], ["O", 0.0526, 0.6226, 0.7171], ["O", 0.2318, 0.9722, 0.5504], ["Zr", 0.1908, 0.2599, 0.7392], ["O", 0.1506, 0.163, 0.8084], ["Zr", 0.6475, 0.9676, 0.6382], ["O", 0.4553, 0.2565, 0.86], ["Zr", 0.4453, 0.7508, 0.6881], ["O", 0.7772, 0.7828, 0.5028], ["O", 0.3607, 0.2887, 0.6976], ["O", 0.8746, 0.8364, 0.7378], ["O", 0.5483, 0.0075, 0.5773], ["O", 0.2902, 0.2542, 0.5085], ["Zr", 0.3733, 0.8634, 0.9097], ["Ga", 0.8691, 0.8872, 0.5322], ["Ga", 0.0919, 0.4581, 0.5561], ["O", 0.299, 0.453, 0.8568], ["O", 0.0799, 0.3748, 0.7799], ["O", 0.9468, 0.6386, 0.8055], ["O", 0.4438, 0.0328, 0.8848], ["O", 0.8305, 0.386, 0.6946], ["O", 0.1374, 0.6059, 0.9851], ["O", 0.6218, 0.6279, 0.4701], ["Zr", 0.9544, 0.4621, 0.7352], ["O", 0.7362, 0.2013, 0.512], ["O", 0.1088, 0.864, 0.776], ["Zr", 0.6909, 0.7746, 0.7462], ["O", 0.1124, 0.3957, 0.6972], ["Zr", 0.7724, 0.2076, 0.7808], ["Zr", 0.6587, 0.6284, 0.9166], ["Zr", 0.8347, 0.9624, 0.9028], ["O", 0.0985, 0.1502, 0.982], ["O", 0.0404, 0.2925, 0.5539], ["O", 0.9195, 0.0721, 0.7839], ["O", 0.2547, 0.4884, 0.5435]]}, "definitions": "The barrier for holes is the channel's valence edge less the insulator's, and that for electrons is the insulator's conduction edge less the channel's. By our own rule, the glass's valence edge passes over one filled level for every 20 anions, which in oxides usually puts it 0.2 to 0.7 eV under the highest, and with nitrogen can put it further. Its conduction edge passes over up to as many empty levels that are spread over fewer than ten atoms.", "run_times": ["r²SCAN and HSE06 on the channel's crystal in our DFT code (8 atoms): 26 s on 16 vCPUs (Intel Xeon).", "melt, quench and vibrations of the glass with PET-MAD, 6 runs (112 atoms): 2,018 to 3,136 s each on 4 vCPUs (AMD EPYC).", "r²SCAN relaxation of the glass in our DFT code, 6 runs (112 atoms): 100 to 1,210 s each on 16 vCPUs (AMD EPYC, Intel Xeon).", "levels of the glass in our DFT code, once with HSE06 and twice with dielectric-dependent PBE0, 6 runs (112 atoms): 332 to 694 s each on 16 vCPUs (AMD EPYC, Intel Xeon).", "melt and quench of the insulator on the channel with PET-MAD, 10 runs (216 atoms): 695 to 1,770 s each on 16 vCPUs (AMD EPYC, Intel Xeon).", "r²SCAN relaxation of the stack in our DFT code, 10 runs (216 atoms): 104 to 413 s each on 16 vCPUs (AMD EPYC, Intel Xeon)."]}